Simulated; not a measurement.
{"material": "AlN with Zn on 25% of the cation sites and Ta on 12.5% of the cation sites, stress-free", "wanted": "its permittivity, stiffness and piezoelectric constants", "series": ["AlN with 12 X on cation sites and 6 Ta on cation sites, in a cell of 48 formula units, stress-free: the element X changes", "AlN with 12 Zn on cation sites and 6 X on cation sites, in a cell of 48 formula units, stress-free: the element X changes", "AlN with 2n Zn on cation sites and n Ta on cation sites, in a cell of 48 formula units, stress-free: the number n changes"], "method": "Plane-wave PAW DFT in our DFT code, at 0 K, in a neutral periodic cell of 48 formula units, Al30Zn12Ta6N48, with a smooth cutoff centred at 570 eV (510 in HSE06). Structures were searched with the learned potential PET-MAD, and relaxed on the forces of r²SCAN+rVV10. The cations are in one fixed quasi-random arrangement. The cell's a and c are relaxed, and it keeps its hexagonal shape. Values in r²SCAN, PBEsol, LDA and HSE06 are each relaxed again in that functional, on its own lattice. Gaps are between the last filled and the first empty level on four k-points that include Γ, after a search for lower electronic states. Optical permittivities and Born charges are by perturbation theory, on k-points that our DFT code refines. The ions' harmonic response, the stiffness and the Berry phases are by finite differences on the k-point (¼, ¼, ¼), and in HSE06 on those four points.", "definitions": "Permittivities are relative and at fixed strain, stiffnesses are at fixed field, and piezoelectric constants are the proper ones. All are those of one domain, with no part from moving walls, hopping defects or a change of phase. Axis 3 is c, from a cation to the anion that it bonds along c, and the tensors are averaged about it. d33f = e33/C33 and e31f = e31 − e33·C13/C33 are a clamped film's, kt² = e33²/(e33² + ε₀·ε33·C33), and the sound speed is the longitudinal one at open circuit. The effective polar frequency is that at which one vibration with all the Born charges' strength would give the ions' part of the permittivity. The shifts are means along axis 3, for a field or a strain along it, and linearity is tested only there. Coordinations are Hoppe's effective ones.", "known_errors": ["Mean errors of r²SCAN+rVV10 against measurements at room temperature, with marks that were set beforehand: undoped wurtzites' stiffness, 5% on 15 values (mark 10%); undoped wurtzites' piezoelectric constants, 17% on 6 values (mark 20%); undoped wurtzites' static permittivity, 8% on 5 values (mark 15%); AlScN's stiffness, 5% on 14 values (mark 10%) and 8% on 6 changes with doping (mark 50%); AlScN's piezoelectric constants e, 10% on 11 values (mark 20%) and 22% on 2 changes with doping (mark 50%); AlScN's piezoelectric constants d, 13% on 7 values (mark 30%); d33 in wurtzite alloys other than AlScN, 57% on 4 values (mark 30%), which misses; their gain in d33, 37% on 6 changes with doping (mark 50%); AlN alloys' coupling, 36% on 7 values (mark 30%) and 65% on 2 changes with doping (mark 50%), which misses; AlN alloys' sound speed, 6% on 5 values (mark 7%) and 20% on 3 changes with doping (mark 50%); AlN alloys' static permittivity, 19% on 8 values (mark 20%); wurtzites' optical permittivity, 12% on 11 values (mark 10%) and 37% on 5 changes with doping (mark 50%), which misses.", "For AlN and its alloys alone, the sizes were off by these amounts: static permittivity −35 to +15% (9 values); constants e −13 to +24% (14 values); constants d −22 to +28% (9 values); coupling −4 to +94% (7 values); stiffness −16 to +14% (19 values); optical permittivity −6 to −3% (3 values).", "Most alloys' measured values are films' or resonators', and laboratories differ by up to about half, so that error may not all be the method's. Strained films, GaN's piezoelectric constants and hosts other than AlN, GaN and ZnO weren't checked against measurements.", "Against denser k-meshes, in three alloys, the semilocal permittivities, stiffnesses and e33 moved by 0.2% at most, and the shears' e by under 2%.", "In 8 polar cells VASP, along our DFT code's patterns of shifts, differed on average by 12.6% in the ions' part of ε33, 1.2% in e33 and 0.3% in C33.", "In 12 nitride alloys, the standard deviation between two or three quasi-random arrangements was 0 to 8% in e33, 1 to 12% in d33f and 0 to 5% in ε33."], "phases": {"wurtzite": {"static_permittivity_33": {"r²SCAN+rVV10": 12.16, "r²SCAN": 12.16, "PBEsol": 13.17, "LDA": 13.01, "HSE06": 11.99}, "static_permittivity_11": {"r²SCAN+rVV10": 9.61, "r²SCAN": 9.66, "PBEsol": 10.28, "LDA": 10.04, "HSE06": 9.47}, "optical_permittivity_33": {"r²SCAN+rVV10": 5.59, "r²SCAN": 5.55, "PBEsol": 6.2, "LDA": 6.15, "HSE06": 5.22}, "optical_permittivity_11": {"r²SCAN+rVV10": 5.18, "r²SCAN": 5.15, "PBEsol": 5.69, "LDA": 5.63, "HSE06": 4.91}, "e33_C_per_m2": {"r²SCAN+rVV10": 1.73, "r²SCAN": 1.62, "PBEsol": 1.83, "LDA": 1.98, "HSE06": 1.68}, "e31_C_per_m2": {"r²SCAN+rVV10": -0.48, "r²SCAN": -0.45, "PBEsol": -0.51, "LDA": -0.52, "HSE06": -0.45}, "e15_C_per_m2": {"r²SCAN+rVV10": -0.26, "r²SCAN": -0.24, "PBEsol": -0.27, "LDA": -0.3, "HSE06": -0.24}, "d33_pm_per_V": {"r²SCAN+rVV10": 8.7, "r²SCAN": 8.1, "PBEsol": 10.3, "LDA": 10.7, "HSE06": 8.6}, "d31_pm_per_V": {"r²SCAN+rVV10": -3.2, "r²SCAN": -3.0, "PBEsol": -3.9, "LDA": -4.0, "HSE06": -3.1}, "d15_pm_per_V": {"r²SCAN+rVV10": -2.9, "r²SCAN": -2.6, "PBEsol": -3.4, "LDA": -3.5, "HSE06": -2.6}, "d33f_pm_per_V": {"r²SCAN+rVV10": 6.1, "r²SCAN": 5.74, "PBEsol": 7.02, "LDA": 7.23, "HSE06": 6.11}, "e31f_C_per_m2": {"r²SCAN+rVV10": -1.17, "r²SCAN": -1.08, "PBEsol": -1.29, "LDA": -1.39, "HSE06": -1.13}, "thickness_coupling_kt2_percent": {"r²SCAN+rVV10": 8.9, "r²SCAN": 7.9, "PBEsol": 9.9, "LDA": 11.0, "HSE06": 8.8}, "C33_GPa": {"r²SCAN+rVV10": 283, "r²SCAN": 282, "PBEsol": 260, "LDA": 273, "HSE06": 275}, "C11_GPa": {"r²SCAN+rVV10": 319, "r²SCAN": 317, "PBEsol": 298, "LDA": 314, "HSE06": 318}, "C12_GPa": {"r²SCAN+rVV10": 136, "r²SCAN": 132, "PBEsol": 131, "LDA": 140, "HSE06": 132}, "C13_GPa": {"r²SCAN+rVV10": 114, "r²SCAN": 110, "PBEsol": 112, "LDA": 119, "HSE06": 111}, "C44_GPa": {"r²SCAN+rVV10": 89, "r²SCAN": 90, "PBEsol": 81, "LDA": 85, "HSE06": 91}, "sound_speed_along_c_km_per_s": {"r²SCAN+rVV10": 7.74, "r²SCAN": 7.71, "PBEsol": 7.47, "LDA": 7.61, "HSE06": 7.65}, "gap_eV": {"r²SCAN+rVV10": 1.44, "r²SCAN": 1.46, "PBEsol": 1.19, "LDA": 1.14, "HSE06": 2.42}, "lattice_constants_A": {"r²SCAN+rVV10": [3.187, 5.076], "r²SCAN": [3.193, 5.088], "PBEsol": [3.192, 5.078], "LDA": [3.165, 5.032], "HSE06": [3.195, 5.079]}, "what_explains_them_in_r²SCAN+rVV10": {"c_over_a": 1.593, "mean_u": 0.3824, "least_and_most_buckling_of_a_column_A": [0.46, 0.7], "volume_per_cation_site_A3": 22.33, "density_g_per_cm3": 5.193, "by_element": {"Al": {"coordination": 3.9, "bond_A": 1.892, "bader_charge_e": 2.5, "born_charge_11_33_e": [2.67, 2.78], "shift_against_N_pm_per_MV_per_cm": 0.26, "shift_against_N_pm_per_percent_of_strain": 0.96}, "Ta": {"coordination": 3.9, "bond_A": 1.947, "bader_charge_e": 2.51, "born_charge_11_33_e": [3.85, 4.66], "shift_against_N_pm_per_MV_per_cm": 0.32, "shift_against_N_pm_per_percent_of_strain": 1.93}, "Zn": {"coordination": 3.8, "bond_A": 2.016, "bader_charge_e": 1.11, "born_charge_11_33_e": [1.84, 2.01], "shift_against_N_pm_per_MV_per_cm": 0.32, "shift_against_N_pm_per_percent_of_strain": 1.02}, "N": {"coordination": 3.8, "bond_A": 1.925, "bader_charge_e": -2.15, "born_charge_11_33_e": [-2.61, -2.82]}}, "largest_shear_stress_that_the_held_shape_leaves_GPa": 0.7, "effective_polar_frequency_11_33_per_cm": [589, 521], "ions'_part_of_the_permittivity_33": {"linear": 6.56, "between fields of ±1 MV/cm": 6.56}, "with_the_ions_clamped": {"e33_C_per_m2": -0.67, "C33_GPa": 434}, "ions'_part_of_e33_C_per_m2": {"linear": 2.4, "between strains of ±0.5%": 2.4}}}}, "changes": {"from": "AlN, stress-free", "the wurtzite phase's static permittivity along c": {"r²SCAN+rVV10": 3.01, "r²SCAN": 2.99, "PBEsol": 3.38, "LDA": 3.48, "HSE06": 2.84, "methods_agree_on_the_sign": "yes"}, "the wurtzite phase's e33, in C/m²": {"r²SCAN+rVV10": 0.22, "r²SCAN": 0.16, "PBEsol": 0.24, "LDA": 0.34, "HSE06": 0.15, "methods_agree_on_the_sign": "yes"}, "the wurtzite phase's d33 with its plane clamped, in pm/V": {"r²SCAN+rVV10": 2.18, "r²SCAN": 1.93, "PBEsol": 2.54, "LDA": 2.8, "HSE06": 2.09, "methods_agree_on_the_sign": "yes"}, "the wurtzite phase's thickness coupling kt², in %": {"r²SCAN+rVV10": 2.1, "r²SCAN": 1.5, "PBEsol": 2.3, "LDA": 3.1, "HSE06": 1.7, "methods_agree_on_the_sign": "yes"}, "the wurtzite phase's C33, in GPa": {"r²SCAN+rVV10": -101, "r²SCAN": -102, "PBEsol": -94, "LDA": -98, "HSE06": -106, "methods_agree_on_the_sign": "yes"}}, "r²SCAN+rVV10_structure_of_the_wurtzite_phase": {"cell_A": [[9.562, 0.0, 0.0], [0.0, 11.041, 0.0], [0.0, 0.0, 10.152]], "fractional_positions": {"Al": "0.9963 0.0010 0.9908; 0.1666 0.2511 0.9936; 0.9924 0.0020 0.5043; 0.1660 0.2549 0.5000; 0.9926 0.1671 0.7544; 0.1567 0.4199 0.7555; 0.9965 0.6634 0.2478; 0.1685 0.9241 0.2462; 0.9952 0.4920 0.5040; 0.9867 0.6616 0.7512; 0.1600 0.9250 0.7577; 0.3378 0.1662 0.2564; 0.5038 0.4080 0.2521; 0.5044 0.2510 0.4920; 0.3347 0.4869 0.9978; 0.5113 0.7530 0.9912; 0.5023 0.9286 0.2558; 0.5067 0.9177 0.7553; 0.8264 0.2510 0.9899; 0.6629 0.1631 0.2524; 0.6667 0.0011 0.4999; 0.8276 0.2521 0.5045; 0.6717 0.1632 0.7514; 0.8309 0.4161 0.7507; 0.6672 0.4953 0.9930; 0.8288 0.9200 0.2538; 0.6699 0.4939 0.5052; 0.8297 0.7540 0.5029; 0.6732 0.6627 0.7570; 0.8313 0.9179 0.7526", "Ta": "0.9985 0.1689 0.2430; 0.1657 0.7521 0.4882; 0.3340 0.1669 0.7441; 0.3311 0.6649 0.2325; 0.3301 0.6689 0.7644; 0.6729 0.6647 0.2435", "Zn": "0.1600 0.4186 0.2572; 0.9973 0.4975 0.0010; 0.1521 0.7581 0.9941; 0.3375 0.9961 0.0034; 0.5084 0.2496 0.0033; 0.3412 0.0043 0.4971; 0.5111 0.4159 0.7588; 0.3366 0.4843 0.5021; 0.5096 0.7545 0.5040; 0.6686 0.0008 0.0000; 0.8391 0.4178 0.2553; 0.8416 0.7525 0.9884", "N": "0.9979 0.9976 0.1896; 0.1716 0.2399 0.1832; 0.9980 0.1666 0.4385; 0.1556 0.4136 0.4531; 0.9991 0.0041 0.6883; 0.1576 0.2516 0.6900; 0.9993 0.1698 0.9433; 0.1759 0.4091 0.9371; 0.9999 0.5099 0.1960; 0.1588 0.7556 0.2087; 0.9946 0.6658 0.4441; 0.1505 0.9186 0.4355; 0.9965 0.5000 0.6901; 0.1617 0.7576 0.6835; 0.0047 0.6617 0.9263; 0.1583 0.9263 0.9377; 0.3334 0.0015 0.2064; 0.5004 0.2456 0.2063; 0.3298 0.1799 0.4441; 0.5133 0.4141 0.4378; 0.3329 0.9930 0.6994; 0.5068 0.2417 0.6815; 0.3265 0.1712 0.9289; 0.5008 0.4228 0.9513; 0.3429 0.4965 0.1889; 0.5026 0.7589 0.1869; 0.3334 0.6678 0.4246; 0.5107 0.9190 0.4377; 0.3201 0.5089 0.7026; 0.5020 0.7453 0.7029; 0.3426 0.6607 0.9570; 0.5009 0.9070 0.9347; 0.6686 0.0002 0.2038; 0.8277 0.2417 0.1832; 0.6710 0.1658 0.4417; 0.8322 0.4128 0.4535; 0.6672 0.9982 0.6873; 0.8345 0.2483 0.6897; 0.6736 0.1685 0.9307; 0.8231 0.4105 0.9344; 0.6595 0.5002 0.1863; 0.8395 0.7552 0.2030; 0.6788 0.6584 0.4344; 0.8346 0.9172 0.4428; 0.6766 0.5067 0.6878; 0.8299 0.7521 0.6876; 0.6633 0.6601 0.9435; 0.8424 0.9223 0.9324"}}, "run_times": ["one phase's search with PET-MAD, and its r²SCAN+rVV10 relaxations in our DFT code, 2 runs (96 atoms): 133 to 174 s each on 8 vCPUs (AMD EPYC).", "r²SCAN+rVV10 relaxations and responses to fields and strains, for 1 phase, in our DFT code (96 atoms): 67 s on one H200.", "the phases relaxed again in r²SCAN, in our DFT code, with steps from PET-MAD (96 atoms): 39 s on 8 vCPUs (AMD EPYC).", "r²SCAN relaxations and responses to fields and strains, for 1 phase, in our DFT code (96 atoms): 44 s on one H200.", "the phases relaxed again in PBEsol, in our DFT code, with steps from PET-MAD (96 atoms): 39 s on 8 vCPUs (AMD EPYC).", "PBEsol relaxations and responses to fields and strains, for 1 phase, in our DFT code (96 atoms): 59 s on one H200.", "the phases relaxed again in LDA, in our DFT code, with steps from PET-MAD (96 atoms): 39 s on 8 vCPUs (AMD EPYC).", "LDA relaxations and responses to fields and strains, for 1 phase, in our DFT code (96 atoms): 36 s on one H200.", "HSE06 relaxations and responses to fields and strains, for 1 phase, in our DFT code (96 atoms): 170 s on one H200."]}